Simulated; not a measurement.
{"formula": "GeSe2", "space_group": "I-42d", "property": "point defect", "of": {"defect": "interstitial Ge"}, "method": {"name": "HSE06 supercell at one k-point, with the atoms relaxed from where r²SCAN+rVV10 left them after a search in PBEsol, and corrected for its size, with r²SCAN+rVV10's changes of energy in a larger supercell of 96 atoms", "program": "VASP 6.6.1, with our DFT code for the band gap and the permittivities, and pydefect 0.10.1 for the correction", "known_error": "This sort of defect wasn't checked systematically, but donors' levels deeper than 0.1 eV were 0.3 eV from measured ones on average, and anion vacancies' 0.5 eV; those tests had no larger supercell and no relaxation in the hybrid."}, "notes": ["Charges from +4 to −2 were calculated, in a supercell of 48 atoms whose images lie 11.6 Å apart. There, at one mean-value k-point, away from Γ, VASP relaxed 35 defect structures with PBEsol, and then, with r²SCAN+rVV10, the best at each charge that the defect held. A relaxation stops, often at its first step in the second functional, once it is predicted to gain under 4 meV more in the first or 8 meV in the second, and that gain is counted. One that runs out of steps may have up to 50 meV left. The size correction (after Kumagai and Oba) uses a static permittivity of 9.4 to 10.5 by axis.", "Each charge's spin was chosen in PBEsol, at a k-point that splits degenerate levels, so a higher one may be the true one. Only the nearest neighbours are listed, so longer bonds may be left out.", "The remaining notes are on the crystal's structure and ground state.", "The gap in r²SCAN+rVV10 is typically 20 to 30% too narrow, by our tests."], "caution": "Some of these results are doubtful; see the notes after them.", "values": {"host_band_gap_eV": 2.46, "stable_charges": [2, 0, -2], "further_charges_may_be_stable": true, "transition_levels": [{"charges": "+2/0", "above_valence_band_eV": 1.3, "below_conduction_band_eV": 1.16}, {"charges": "0/-2", "above_valence_band_eV": 1.94, "below_conduction_band_eV": 0.52}]}, "structure": {"cell": {"a": 5.796, "c": 9.631}, "sites": [["Ge", "4a", 0, 0, 0], ["Se", "8d", 0.2475, 0.25, 0.125]], "relaxed_in": "r²SCAN+rVV10", "starting_structure": "a calculated one from the Materials Project"}, "ground_state": {"method": "r²SCAN+rVV10", "program": "our DFT code", "energy_above_hull_meV_per_atom": 0, "magnetic_order": "none"}, "notes_on_the_results": {"notes": ["VASP then relaxed the perfect cell and seven of the defect's structures in HSE06, on the same lattice but without dispersion forces. The perfect cell's atoms moved by up to 0.02 Å, which gained 0.06 eV, and the defect's structures were given the same moves beforehand. The valence-band top is the perfect cell's highest level, moved by r²SCAN's step from its k-point to the true top. The gap of 2.46 eV is HSE06's by our DFT code on r²SCAN's structure, plus the 0.09 eV by which relaxing widened it at the cell's k-point.", "With r²SCAN+rVV10, VASP also relaxed the states that are stable or nearly so in a larger supercell, of 96 atoms whose images lie 15.1 Å apart, and corrected them likewise. That changed their energies by −0.03 eV at +2, −0.06 eV at +1, +0.02 eV at 0, +0.07 eV at −1 and +0.18 eV at −2. HSE06 wasn't run in that cell, and its energies at those charges are given the same changes.", "As the Fermi level rises through the gap, the defect's charge goes from +2 to 0, then −2. (+2/0) lies 1.30 eV above the valence-band top and 1.16 eV below the conduction-band bottom. It takes more than one electron at once (negative U), and there the charge +1 lies 0.23 eV higher. (0/−2) lies 1.94 eV above the valence-band top and 0.52 eV below the conduction-band bottom. It takes more than one electron at once, but there the charge −1 lies 0.05 eV higher, so near that a negative U isn't shown.", "Counting from the valence-band top, the study from r²SCAN+rVV10's energies, in HSE06's gap of 2.37 eV on r²SCAN's structure, has (+2/0) at 1.15 eV; (0/−1) at 1.80 eV; (−1/−2) at 1.81 eV.", "At a charge of +2, it has 6 Se at 2.68 to 3.22 Å. At a charge of 0, it has 3 Se at 2.46 to 3.00 Å and 1 Ge at 2.50 Å, and one Se atom has moved 1.0 Å away from it. At a charge of −2, it has 2 Se at 2.48 Å and 1 Ge at 2.49 Å, and 3 Se atoms have moved 0.8 to 1.0 Å off their sites.", "At a charge of +4 it can rearrange, but the best such structure that was found misses being stable by 0.60 eV where it comes nearest: it has 4 Se at 2.44 Å.", "The defect's own relaxation in HSE06 gained 0.03 eV at +4, 0.04 eV at +3, 0.03 eV at +2, 0.03 eV at +1, 0.02 eV at 0, 0.03 eV at −1 and 0.02 eV at −2.", "The following capture's numbers are only for information, and aren't settled, since one of its two states isn't counted as stable. At a charge of +1 the defect can capture an electron from the conduction-band bottom, which frees 1.39 eV. The atoms then rearrange, by 45.0 amu^½ Å in mass-weighted distance, and give 0.80 eV to phonons, so the emission peaks at 0.60 eV. Of that relaxation, 0.06 eV is the correction for the cell's size, mostly for the ions' polarisation beyond it. The motion and its forces are only those within the cell. An atom moves by 1.5 Å or more, so that distance is too long if a like site lies nearer. By the forces that set off that motion, the phonons' mean energy is 16 meV, and so the Huang–Rhys factor is 51. That makes the band 0.26 eV wide at half its height in the cold, and 0.49 eV at 300 K. The two states' parabolas cross 0.11 eV up, which is the classical barrier to capture without light. Any error in HSE06's gap passes into these energies. This capture is at the level (+1/0), 1.07 eV above the valence-band top and 1.39 eV below the conduction-band bottom. That isn't among the levels above, since the state at a charge of +1 misses being stable by 0.23 eV where it comes nearest. In that state, with one unpaired electron and 85% of the atoms' spin on one Ge and three Se, it has 6 Se at 2.62 to 3.15 Å, and 3 Se atoms have moved 0.6 to 0.7 Å off their sites.", "At a charge of 0 and −2 at least one starting structure didn't settle, or rearranged the whole cell, and is left out.", "HSE06 often makes so wide a gap too narrow, by a few tenths of an eV or, in the widest, by over 2 eV, so levels may lie further from one edge or both than is given, and one just inside the true gap may be missed."]}, "run_times": {"this_property": ["Our DFT code, r²SCAN single point, 2 runs (6 atoms): 5 s (75 k-points) and 11 s (245 k-points) on 4 vCPUs (Intel Xeon 6975P-C).", "Our DFT code, r²SCAN single point with band energies, 3 runs (6 atoms): from 4 s (5×5×5 k-mesh, bands at 4 k-points) to 8 s (75 k-points, bands at 29 k-points) on 4 vCPUs, summing to 18 s.", "Our DFT code, HSE06 single point with band energies (6 atoms, 75 k-points, bands at 8 k-points): 40 s on 16 vCPUs (AMD EPYC).", "Our DFT code, r²SCAN DFPT Γ-point phonons, permittivity and Born charges with their ground state (6 atoms, 5×5×5 k-mesh, 5×5×5 k-mesh for the density and further k-points of its own for the field's response): 64 s on 4 vCPUs (Intel Xeon 6975P-C).", "pydefect, finite-size charge corrections, 44 runs: 2 to 3 s each on 4 vCPUs, summing to 94 s.", "Its runs, timed or not, include those on the perfect crystal, and the semilocal search for the defect's structures."]}}